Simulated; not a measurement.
{"formula": "Nb4InSiC2", "space_group": "P-6m2", "property": "orbital make-up of the electronic states", "method": {"name": "r²SCAN, with Löwdin's projections of the states", "program": "our DFT code", "known_error": "In our tests on 61 crystals, our DFT code and VASP agreed within 0.05 eV on a centre and 1 point on a share nine times in ten, but another choice of orbitals often changes a share by 10 to 60% of itself, and typically moves a centre by 0.1 eV, or by 0.3 for an early metal's d and 0.7 for a metal's p."}, "notes": ["Our DFT code projects the states on free atoms' orbitals, made orthogonal by Löwdin's method, and our own script averages over energy, so counts and shares are approximate.", "A shell's centre is the mean energy of the middle 80% of its filled states, over all its element's atoms, and its marks are the means around their 10% and 90% points. Its count includes its share of the bonds, so a formally empty shell has one too.", "Energies are from the Fermi level, and states are counted down to −17 eV. A shell may have gaps between its marks, so its centre is a mean and needn't be a level. Weight in a distant band can pull a mark far out, and the centre too.", "Densities of states are of both spins, and are converged to about 5%, except beside narrow peaks and in dips. Those at the Fermi level are averaged over about 0.1 eV, so beside a steep edge they take in its tail.", "The rest of the states lies in shells that aren't named, such as most elements' outer s, or in no orbital, as between the atoms. Most metals' empty p shells aren't projected on, so their neighbours' counts and shares take in part of that weight.", "These states are calculated without spin–orbit coupling, which would split In 5p."], "structure": {"cell": {"a": 3.205, "c": 13.383}, "sites": [["Nb", "2g", 0, 0, 0.3581], ["Nb", "2h", "1/3", "2/3", 0.1794], ["In", "1a", 0, 0, 0], ["Si", "1d", "1/3", "2/3", 0.5], ["C", "2i", "2/3", "1/3", 0.2666]], "relaxed_in": "r²SCAN", "starting_structure": "a calculated one from the Open Quantum Materials Database"}, "values": {"filled_shells": {"Nb 4d": {"electrons_per_atom": 4.1, "centre_eV": -3.22, "lower_mark_eV": null, "upper_mark_eV": -0.6}, "In 5s": {"electrons_per_atom": 1.1, "centre_eV": -5.97, "lower_mark_eV": -8.7, "upper_mark_eV": -2.9}, "In 5p": {"electrons_per_atom": 2.1, "centre_eV": -3.21, "lower_mark_eV": -7.3, "upper_mark_eV": -1.4}, "Si 3p": {"electrons_per_atom": 2.7, "centre_eV": -3.21, "lower_mark_eV": -6.5, "upper_mark_eV": -0.9}, "C 2p": {"electrons_per_atom": 3.1, "centre_eV": -4.63, "lower_mark_eV": -5.9, "upper_mark_eV": -3.2}}, "states_at_the_fermi_level_per_eV_per_atom": 0.39, "mean_states_per_eV_per_atom_in_ranges_from_the_fermi_level": {"−1.5 to 0 eV": 0.38, "−0.3 to 0 eV": 0.46, "0 to 0.3 eV": 0.37, "0 to 1.5 eV": 0.47}, "shares_at_the_fermi_level_percent": {"Nb 4d": 80, "Si 3p": 10, "C 2p": 4, "In 5p": 3, "the rest": 3}, "states_at_the_fermi_level_per_eV_per_atom_of_its_element": {"Nb 4d": 0.62, "In 5s": 0.002, "In 5p": 0.11, "Si 3p": 0.31, "C 2p": 0.066}}, "ground_state": {"method": "r²SCAN", "program": "our DFT code", "energy_above_hull_meV_per_atom": 68, "magnetic_order": "none"}, "notes_on_the_results": {"notes": ["Part of Nb 4d lies far down, among the s bands, which pull its lower mark down to −7.8 eV, so that isn't given as a value.", "Within 1.5 eV of the Fermi level the density of states, per eV and atom and averaged over about 0.1 eV, is highest (0.57) at +1.15 eV. Within 1.5 eV of the Fermi level it is lowest (0.28) at −1.40 eV."]}, "run_times": {"this_property": ["Our DFT code, r²SCAN single point with density of states (8 atoms, 507 k-points, 2,880-point k-mesh for the density of states): 51 s on 4 vCPUs (AMD EPYC)."]}}